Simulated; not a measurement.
{"formula": "LuPoBr", "space_group": "Pmmn", "property": "refractive index and optical absorption", "method": {"name": "r²SCAN+rVV10 by independent particles, moved to HSE06's gap, without excitons, local fields, phonons or spin–orbit coupling", "program": "dft", "known_error": "In our tests on 54 crystals with direct gaps over 1.2 eV, it missed the refractive index measured below the gap by 3% on average, while Abbe numbers were about a quarter too high, and absorption near the edge was often only half the measured."}, "notes": ["Local fields would lower the index and the absorption most for light polarised perpendicular to its layers. In our tests on four layered semiconductors, that index less the one within the layers was 0.2 to 0.6 too high, so a large birefringence may be half the real one, and a small one many times too small or of the wrong sign. If p, d or f levels of Po form a band edge, spin–orbit coupling mixes them, which can brighten a weak or forbidden transition, though not one that parity forbids, and can shrink the spread between polarisations.", "The onsets share the error of HSE06's gap. We have no test against measurement on compounds of Po or At, and in our tests on 56 of Tl, Pb or Bi, HSE06 without spin–orbit coupling missed the measured gap by 0.5 eV on average, and was usually too wide.", "The remaining notes are on the crystal's structure and ground state.", "Nearly all the compounds of Po from which the hull is built are copies of like elements' compounds, so a missing competing phase is likelier than usual.", "The ground state's two gaps alone don't show whether spin–orbit coupling has inverted the bands.", "Without spin–orbit coupling, the gap in r²SCAN+rVV10 of a compound of Pb, Bi or Po can be far wider than the real one, as it is in PbTe and Bi₂Te₃.", "With spin–orbit coupling a gap in r²SCAN+rVV10 is usually too narrow, unless the bands are inverted, so it needn't be nearer the real one than the gap without."], "caution": "Some of these results are doubtful; see the notes after them.", "values": {"refractive_index_at_long_wavelengths": 2.56, "electronic_permittivity": 6.55, "refractive_index_at_589_nm": 2.89, "refractive_index_at_589_nm_by_polarisation": {"along a": 2.92, "along b": 3.19, "along c": 2.51}, "birefringence_at_long_wavelengths": 0.406, "birefringence_at_589_nm": 0.677, "abbe_number": null, "onset_of_direct_absorption_at_1_per_μm_eV": 2.52, "onset_above_band_gap_eV": 1.13, "onset_of_direct_absorption_at_10_per_μm_eV": 2.72, "direct_absorption_at_589_nm_per_μm": 0.041, "efficiency_of_an_ideal_solar_cell_0.5_μm_thick_by_direct_absorption_percent": 6.4}, "structure": {"origin_choice": 2, "cell": {"a": 4.143, "b": 6.126, "c": 8.111}, "sites": [["Lu", "2a", 0.25, 0.25, 0.141], ["Po", "2b", 0.25, 0.75, 0.1429], ["Br", "2b", 0.25, 0.75, 0.6335]], "relaxed_in": "r²SCAN+rVV10", "starting_structure": "a guess, made by putting other elements into another crystal's structure, with its cell estimated from like compounds, by learned potentials and a fit to DFT's volumes"}, "ground_state": {"method": "r²SCAN+rVV10", "program": "dft", "energy_above_hull_meV_per_atom": 34, "magnetic_order": "none"}, "notes_on_the_results": {"notes": ["Every transition is moved up by 0.36 eV, which makes the least direct gap 1.66 eV, as in HSE06. The band gap in HSE06 is 1.39 eV, and without phonons nothing is absorbed between the two.", "The transition across r²SCAN+rVV10's least direct gap, at Γ, is forbidden or nearly so: its Kane energy 2|p|²/m is under 0.01 eV. The first transition at that point whose mean Kane energy is 1 eV or more lies 0.91 eV higher.", "Direct absorption that is under 1 per μm, but can still matter in a thick piece, begins at the least direct gap of 1.66 eV.", "Some polarisation reaches 1 per μm at 2.51 eV, and at 3.05 eV all of them do, a spread of 0.54 eV. By axis, it is first reached at 2.53 eV along a, 2.51 eV along b and 3.05 eV along c.", "Up to 9 eV, the mean ε₂, smoothed by 0.1 eV, has peaks of 7.4 at 3.7 eV, 7.3 at 6.2 eV and 7.4 at 7.2 eV.", "Light of 589 nm lies above the direct gap, so the index there is the real part of a complex one, which we haven't tested and which can change fast with the wavelength. The mean index rises by 0.5776 from 656 to 486 nm, for an Abbe number of 3.3, which doesn't count, since the crystal absorbs at or near those wavelengths.", "Sunlight (AM1.5G) offers 33.2 mA/cm² above the band gap of 1.39 eV, of which a film 500 nm thick on a mirror, with no reflection at its front, absorbs 6.6 by direct transitions. With only the radiative loss of a perfect absorber with that gap, a film's efficiency would be 6.4%.", "Spin–orbit coupling, which is left out, narrows the least direct gap by 0.45 eV, and may move the onsets by as much. The absorption at 589 nm could then be much stronger. A solar cell's efficiency could be far from this one."]}, "run_times": {"this_property": ["HSE06 single point with band energies (6 atoms, 108 k-points, bands at 2 k-points): 55 s on 16 vCPUs (Intel Xeon).", "r²SCAN+rVV10 single point with independent-particle optics, 2 runs (6 atoms, 90 k-points): 26 s (1 k-point for the optics, 21 empty bands) and 6.5 min (46 empty bands, k·p interpolation between the k-points) on 4 vCPUs (Intel Xeon).", "Together these used 42 vCPU-minutes."]}}